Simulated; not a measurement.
{"formula": "Ba2CdBr6", "space_group": "P2_1/c", "property": "relaxed structure and formation energy", "method": {"name": "r²SCAN+rVV10", "program": "dft"}, "notes": ["A learned potential took the relaxation's first steps, and DFT finished it. No distortion of lower symmetry was looked for, except any that an order of spins or orbitals brings, so the crystal may be unstable against one.", "The hull is built from a list of measured and predicted phases of these elements, in the same method. Most of those were relaxed by a learned potential and then loosely by DFT, which in a few left the potential's cell as it was.", "A label such as Br1 counts that element's sites, in the structure's order.", "The formation energy is relative to bcc Ba, hcp Cd and solid Br₂.", "Our list of phases has no other structure of this formula, so none was compared.", "The gap of a halide in r²SCAN+rVV10 is typically 25 to 35% too narrow, by our tests."], "values": {"formation_energy_eV_per_atom": -2.044, "energy_above_hull_meV_per_atom": 10, "cohesive_energy_eV_per_atom": 3.67, "band_gap_eV": 4.0, "gap_is_direct": true, "least_direct_gap_eV": 4.0, "density_g_per_cm3": 4.89, "volume_Å3_per_atom": 32.68, "magnetic_order": "none", "dimensions_of_bonding": 3, "is_polar": false, "nearest_neighbours_Å": {"Cd–Br": 2.71, "Ba–Br": 3.25}, "neighbours": {"Ba": "9 Br (8 at 3.25 to 3.44 and 1 at 3.97 Å)", "Cd": "6 Br (2 at 2.71, 2 at 2.79 and 2 at 2.84 Å) [CdBr₆ octahedron, angles 84 to 96°]", "Br1": "1 Cd at 2.71 Å and 3 Ba (1 at 3.26, 1 at 3.30 and 1 at 3.97 Å)", "Br2": "1 Cd at 2.84 Å and 3 Ba (1 at 3.30, 1 at 3.37 and 1 at 3.40 Å)", "Br3": "1 Cd at 2.79 Å and 3 Ba (1 at 3.25, 1 at 3.32 and 1 at 3.44 Å)"}, "lowest_mixture_of_other_formulas": [{"formula": "BaBr2", "space_group": "Pnma", "share_of_atoms": 0.667, "formation_energy_eV_per_atom": -2.556, "structure_is_from": "the Materials Project"}, {"formula": "CdBr2", "space_group": "P6_3mc", "share_of_atoms": 0.333, "formation_energy_eV_per_atom": -1.048, "structure_is_from": "the Materials Project"}], "energy_above_that_mixture_meV_per_atom": 10}, "structure": {"cell": {"a": 6.917, "b": 8.416, "c": 12.11, "beta": 123.46}, "sites": [["Ba", "4e", 0.2902, 0.1101, 0.7428], ["Cd", "2a", 0, 0, 0], ["Br", "4e", 0.1616, 0.0218, 0.2604], ["Br", "4e", 0.2097, 0.696, 0.0512], ["Br", "4e", 0.3875, 0.1686, 0.0509]], "relaxed_in": "r²SCAN+rVV10", "before_relaxation": {"source": "a calculated one from the Alexandria database", "space_group": "P2_1/c", "cell": {"a": 7.273, "b": 8.52, "c": 12.412, "beta": 124.35}, "sites": [["Ba", "4e", 0.2822, 0.1106, 0.7444], ["Cd", "2a", 0, 0, 0], ["Br", "4e", 0.1465, 0.0263, 0.2566], ["Br", "4e", 0.2142, 0.6966, 0.0544], ["Br", "4e", 0.3789, 0.1648, 0.0545]]}}, "notes_on_the_results": {"notes": ["Through its 9 Br, Ba shares faces with 2 Ba and 2 Cd, edges with 2 Ba and 1 Cd, and corners with 8 Ba and 1 Cd. Through its 6 Br, Cd shares faces with 4 Ba, edges with 2 Ba, and corners with 2 Ba.", "The relaxed crystal is itself among the listed phases, one from Alexandria.", "No moments survive from a start with parallel spins.", "The band gap is direct, at Γ."], "on_the_method": {"known_error": "On compounds with a large volume per atom in our tests, it missed measured formation enthalpies by 0.06 eV per atom and volumes by 1.7% on average. Its competing phases and elements may have used any of our builds. Put on one zero, their energies agreed within 0.13 meV per atom in nine of ten, but about one magnetic run in fifty ended in another state."}}, "run_times": {"relaxation_and_ground_state": ["The learned potential PET-MAD, first guess at the structure, which DFT may not use (18 atoms): 12 s on 4 vCPUs (AMD EPYC).", "r²SCAN+rVV10 single point, 2 runs (18 atoms): 14 s (16 k-points, spin-polarised) and 18 s (72 k-points) on 16 vCPUs (Intel Xeon).", "r²SCAN+rVV10 relaxation (18 atoms, 16 k-points, 5 steps): 13 s on 16 vCPUs (Intel Xeon).", "r²SCAN+rVV10 single point with band energies, 2 runs (18 atoms, 24 k-points): 7 s (bands at 5 k-points) and 15 s (bands at 53 k-points) on 16 vCPUs (Intel Xeon).", "Together these used 19 vCPU-minutes."]}}